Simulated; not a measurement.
{"property": "core-level binding energies and their shifts (XPS)", "surface": "amorphous Al₂O₃ with 7.2 F per nm²", "species": "CF2 (difluorocarbene), adsorbed whole. Its C is bonded to 1 Al of the surface.", "structure_from": "r²SCAN+rVV10 in our DFT code relaxed it, after a search with a learned potential. It's the lowest structure found in which the adsorbate stays whole, but the search also met a lower product of a reaction. In that functional it lies at -1.13 eV from the clean slab and the free adsorbate.", "series": ["Core levels after adsorption of CF2 on amorphous Al₂O₃, changing how the surface is ended"], "slab": "The slab was cut from a glass that the learned potential PET-MAD-S 1.6 quenched from the melt, and that r²SCAN+rVV10 relaxed to zero stress. Its lower part is held, and carries three split water molecules. That potential placed the water, and annealed the slab, and r²SCAN+rVV10 then chose among several forms. The top's F atoms took the places of the hydroxyls from four split water molecules. Here its cell has 36 Al, 53 O, 10 F, 6 H and C in all, on 1.11 nm², which makes 0.90 of the added species per nm². This is one patch of 1.1 nm² of one glass, whose sites differ from each other and from other patches'. The clean face is metastable, as a rearranged form of a slab of 103 atoms lies about 1.2 eV lower in r²SCAN+rVV10.", "definition": "A binding energy is the energy that takes one electron out of that atom's core shell, with the other electrons relaxed and the nuclei held, as in the main line of an X-ray photoelectron spectrum (XPS). It counts from the clean face's vacuum level, with the substrate's own lines held where they are on the clean face, as spectra are aligned in practice. A measured spectrum counts from the sample's Fermi level, and so lies several eV lower, so it's the distances between the lines here, the substrate's included, that compare with one. A shift is this line less the other, so that a positive one is a higher binding energy. Its initial-state part is the change in the depth of the shell's Kohn–Sham level without a hole, and its final-state part is the rest, which is negative where the hole is better screened. Satellites, multiplets and vibrations are left out.", "method": "Plane-wave PAW DFT in VASP 6.6.1, in r²SCAN, HSE06 and PBEsol, all on that one structure, with a cutoff of 450 eV, real-space projectors, Gaussian smearing of 0.05 eV, the Γ point, and the Coulomb kernel cut off across the vacuum. The PAW files are Al_GW, O, F, H and C. Each energy is the difference of two self-consistent total energies, with and without the hole (ΔSCF). The hole is spherical and has no spin, and the rest of the core is frozen. The runs have no spin. The electron leaves the slab. Our own classical correction turns the thin slab, with a hole in every cell, into a thick solid with one hole. It treats the hole as a charge in a layered dielectric (after Komsa and Pasquarello, Phys. Rev. Lett. 110, 095505, 2013), whose permittivity is the slab's own answer to a field in r²SCAN. With a hole the bands' fillings are held, with few or no empty bands, so VASP's warnings of too few bands and of their order are expected. The energy is minimised until a step gains under 3 meV, or for at most 16 steps (twice, if those still gain over 30), in PBEsol from the ground state's orbitals, and then in each other functional from the last one's. That aims at the state which grows out of the ground state, though where the hole pulls an empty level down, electrons can drift into it. Charges are Bader's, from critic2, and count the hole's own. They're only a rough guide to a shift, since a hole makes its atom's basin swell, and the border between two atoms of one element moves easily. So a species' gain of Bader electrons overstates what the hole draws from the slab, most of all where its atom is bonded to the surface. A bond here is a distance within about 0.4 Å of the sum of two covalent radii.", "scale": "The calculation gives only differences, so each functional is made to match one measured line of each element, which no shift depends on: C 1s at 290.84 eV in CH4 gas (as given by Wang and Chong, 2025); F 1s at 694.31 eV in HF gas (as given by Beach, 1985); Al 2p3/2 at 72.7 eV from the Fermi level in aluminium (as given by Preobrajenski et al., 2021), with HSE06 made to match r²SCAN on AlCl3 gas instead; O 1s at 539.9 eV in H2O gas (as given by Ozaki et al., 2016). ", "known_errors": "Our lab check was on OH, water and small molecules on oxides, half of them on TiO₂. r²SCAN missed 14 measured shifts between two lines of one element in one sample by 0.30 eV on average, or 11% of their mean size (HSE06 by 0.31 eV and PBEsol by 0.29 eV), and by 1.1 at most, and had the right sign in 14 of the 14 of 0.2 eV or more. It missed 4 distances between lines of unlike elements by 0.34 eV on average, or 0.16% (HSE06 by 0.26 eV and PBEsol by 0.53 eV), and by 0.5 at most. That met our own marks. It had no case like this one, with such a species on this sort of substrate, so these values' errors may be larger. The scale of Al is set in a metallic crystal, and carries over to other materials less well. On such scales r²SCAN's binding energies of gases were off from measurements by -0.1 to +0.1 eV for Sn, -1.2 to -0.3 eV for Ti, -1.1 to -0.3 eV for Cr, +0.3 to +0.4 eV for Fe and +0.2 to +0.9 eV for Co (at most 0.3%), and no other element was tested. A distance between such a line and another element's has that error too, and shifts between like compounds should be surer. On the molecules by which we chose the PAW files, r²SCAN's shifts differed on average from those of all-electron PySCF, whose whole core relaxes, by 0.05 eV for C (1%; 10 molecules; 0.03 eV in the final-state part alone), 0.03 eV for F (3%; 8 molecules; 0.01 eV in the final-state part alone), 0.15 eV for Al (6%; 6 molecules; 0.09 eV in the final-state part alone) and 0.03 eV for O (2%; 8 molecules; 0.05 eV in the final-state part alone). In tests on a few insulators and semiconductors, a line moved by 0.03 eV on average and 0.16 at most with the holes twice as far apart, at the same coverage (21 holes, in PBEsol); by 0.03 eV on average and 0.10 at most with a thicker slab (9 holes, in PBEsol); by 0.01 eV on average and 0.08 at most with a finer k-mesh (15 holes, in PBEsol); by 0.03 eV on average and 0.13 at most with a cutoff of 600 eV and exact projectors (9 holes, in r²SCAN). Between our thin slabs of one compound, the distance of the substrate's own lines from each other varies by up to about 0.4 eV (0.7 in SrTiO₃). No shift of a surface species from a free molecule was checked against measurements, and such a one also has the error of the face's vacuum level. The lines are for this coverage, and include the field of the species in the other cells. In three PBEsol tests outside metals, a quarter of the coverage moved a line by 0.14 to 0.37 eV, or 14 to 27% of the species' change to the vacuum level. A line also depends on its structure: bonds 0.02 Å shorter moved one molecule's Hf 4f by 0.22 eV.", "substrate": {"about": "Its own lines are of a hole on one atom near the clean slab's middle, which is only 5 Å under its outermost atoms, moved by their initial-state shifts to the mean of that element's atoms there.", "binding_energy_eV": {"Al 2p3/2": {"r²SCAN": 81.18, "HSE06": 81.2, "PBEsol": 80.92}, "O 1s": {"r²SCAN": 537.72, "HSE06": 537.72, "PBEsol": 537.74}}, "standard_deviation_of_those_atoms'_levels_in_r²SCAN_eV": {"Al": 0.41, "O": 0.36}, "electronic_permittivity_in_the_slab's_middle_in_r²SCAN": 2.8, "change_of_the_vacuum_level_from_the_clean_face's_in_r²SCAN_eV": -0.63}, "lines": [{"line": "C 1s", "atom": "C1", "which_is": "C in CF2, bonded to 2 F, and to Al of the surface", "atoms_like_it_with_itself": 1, "bond_lengths_ang": {"F": [1.28, 1.28], "surface Al": [2.14]}, "height_over_the_clean_face's_outermost_heavy_atom_ang": 0.2, "binding_energy_eV": {"r²SCAN": null, "HSE06": null, "PBEsol": null}}, {"line": "F 1s", "atom": "F2", "which_is": "F in CF2, bonded to C", "atoms_like_it_with_itself": 2, "bond_lengths_ang": {"C": [1.28]}, "height_over_the_clean_face's_outermost_heavy_atom_ang": 0.7, "rerun": "So r²SCAN and HSE06 were run again from r²SCAN's own ground state, which stops sooner, with less of that transfer, and those are the values here. Where a transfer is real, the first value may be the better one. PBEsol's correction for the images takes the new dipole too. At first r²SCAN gave 695.76 eV.", "doubt": "Its energy was slow to settle, probably as electrons drifted into a level that the hole pulls down. So every functional's value may include some or all of that transfer, and a measured line may be split, or lie higher. ", "binding_energy_eV": {"r²SCAN": 696.28, "HSE06": 696.5}, "shifts": [{"from": "free CF2's F bonded to C", "eV": {"r²SCAN": 0.79, "HSE06": 1.04}, "initial-state_part_in_r²SCAN_eV": 2.45, "final-state_part_in_r²SCAN_eV": -1.66}], "in_r²SCAN": {"bader_charge_without_and_with_the_hole_e": [-0.64, 0.07], "species'_gain_of_bader_electrons_with_the_hole": 0.44, "correction_for_the_hole's_images_already_included_eV": 2.87}}, {"line": "Al 2p3/2", "atom": "Al3", "which_is": "surface Al bonded to F and 4 O, and to C of the species", "atoms_like_it_with_itself": 1, "bond_lengths_ang": {"F": [1.82], "O": [1.85, 1.88, 1.91, 2.02], "species C": [2.14]}, "height_over_the_clean_face's_outermost_heavy_atom_ang": -1.8, "binding_energy_eV": {"r²SCAN": 81.78, "HSE06": 81.8, "PBEsol": 81.44}, "shifts": [{"from": "the substrate's own line", "eV": {"r²SCAN": 0.6, "HSE06": 0.6, "PBEsol": 0.52}, "initial-state_part_in_r²SCAN_eV": 0.46, "final-state_part_in_r²SCAN_eV": 0.14}], "in_r²SCAN": {"bader_charge_without_and_with_the_hole_e": [2.51, 2.94], "correction_for_the_hole's_images_already_included_eV": 2.7}}], "agreement_of_the_functionals": {"shifts_whose_sign_they_agree_on": 2, "shifts_whose_sign_they_disagree_on": 0, "their_mean_span": "0.40 eV, or 58% of the shifts' mean size"}, "clean_face's_top_atoms'_binding_energies_in_r²SCAN_eV": ["F bonded to 2 Al, 0.0 Å deep: 692.31", "F bonded to 2 Al, 1.3 Å deep: 693.33", "Al bonded to 2 F and 2 O, 1.0 Å deep: 81.18", "Al bonded to 2 F and 2 O, 2.4 Å deep: 81.94", "F bonded to Al, 0.5 Å deep: 690.53", "F bonded to Al, 1.5 Å deep: 691.86", "Al bonded to 2 F and 3 O, 1.5 Å deep: 81.08", "Al bonded to F and 4 O, 2.0 Å deep: 82.10", "Al bonded to 4 O and 2 F, 2.7 Å deep: 81.97", "Al bonded to 4 O, 2.9 Å deep: 80.53", "Al bonded to 4 O, 2.7 Å deep: 81.53"], "structure": {"about": "In Å, with z along the outward normal. The atoms with lines are numbered, and the rest of the species and the slab's nearest atoms follow.", "cell_ang": [[10.363, 0.0, 0.0], [-0.074, 10.699, 0.0], [0.0, 0.0, 23.0]], "atoms": ["C1 0.00 0.00 0.00", "F2 -1.02 0.59 0.49", "Al3 0.62 0.09 -2.04", "F 0.48 -0.78 0.88", "F 1.96 1.18 -1.49", "O -0.90 -0.92 -2.35", "O 1.66 -1.48 -1.96", "O -0.58 1.50 -2.54", "O 1.55 0.34 -3.82", "Al -1.92 0.40 -2.98", "Al 2.91 1.40 -3.00", "Al 2.49 -1.28 -3.64", "Al -0.43 -2.40 -3.16", "Al -0.01 2.93 -3.39", "F 1.24 -3.75 -0.22", "O 0.99 -2.32 -4.24", "O 3.86 -0.13 -2.88", "O 1.78 2.95 -3.41", "Al 2.37 -2.94 -1.22"]}, "run_times": ["the ground state of a slab in VASP, in PBEsol and then r²SCAN and then HSE06, with its answer to a field (106 atoms): 711 s on 16 vCPUs (AMD EPYC).", "a core hole of a slab in VASP, in PBEsol and then r²SCAN and then HSE06, 3 runs (106 atoms): 408 to 774 s each on 16 vCPUs (Intel Xeon).", "a core hole of a slab in VASP, in r²SCAN and then HSE06 (106 atoms): 734 s on 16 vCPUs (AMD EPYC)."]}